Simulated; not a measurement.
{"formula": "ZnTa2O6", "space_group": "Imm2", "property": "effective masses", "method": {"name": "r²SCAN without spin–orbit coupling or phonons, as the bare bands' conductivity masses, averaged over each edge's carriers at 300 K", "program": "The DFT code and BoltzTraP2 26.3.1", "known_error": "In our tests against HSE06 with spin–orbit coupling, r²SCAN's mean masses were 8% off for the electrons of 12 semiconductors and 13% off for the holes of nine, which were mostly too light."}, "notes": ["A carrier's mass is the harmonic mean over directions.", "The distance to the next band is the least at one k-point, among the states within 0.1 eV of the edge.", "Spin–orbit coupling on its heavy atoms can change the masses markedly.", "Coordinates of k are in the reciprocal axes of the conventional cell.", "The remaining notes are on the crystal's structure and ground state.", "In a wide-gap oxide of Ti, V, Nb, Ta, Mo or W, the gap in r²SCAN is typically 0 to 15% below the measured edge of absorption, by our tests."], "structure": {"cell": {"a": 5.625, "b": 7.483, "c": 5.152}, "sites": [["Zn", "2a", 0, 0, 0], ["Ta", "4d", 0, 0.2562, 0.4681], ["O", "2a", 0, 0, 0.6196], ["O", "2b", 0, 0.5, 0.352], ["O", "8e", 0.2277, 0.1842, 0.1815]], "relaxed_in": "r²SCAN", "starting_structure": "a calculated one from the Materials Project"}, "values": {"electron_mass_mₑ": 0.85, "electron_masses_by_direction_mₑ": {"along b": 0.63, "along a": 0.97, "along c": 1.1}, "electron_density_of_states_mass_mₑ": 1.4, "effective_density_of_conduction_states_at_300_K_per_cm3": 4.4e+19, "conduction_bottom_at": "Γ", "distance_to_the_next_conduction_band_eV": 0.25, "hole_mass_mₑ": 2.2, "hole_masses_by_direction_mₑ": {"along a": 1.3, "along c": 3.2, "along b": 4.1}, "hole_density_of_states_mass_mₑ": 3.6, "effective_density_of_valence_states_at_300_K_per_cm3": 1.7e+20, "valence_top_at": "near k = (0, 0.29, 0)", "distance_to_the_next_valence_band_eV": 0.23}, "ground_state": {"method": "r²SCAN", "program": "dft", "energy_above_hull_meV_per_atom": 47, "magnetic_order": "none"}, "notes_on_the_results": {"notes": ["The remaining notes are on the crystal's structure and ground state.", "The crystal's relaxation began in space group Pmn2_1 with 18 atoms in the primitive cell, and ended within 0.03 Å of the higher symmetry of space group Imm2.", "The crystal lies 47 meV per atom above another structure of this formula, a measured one (COD 2002311) in space group Pbcn."]}, "run_times": {"this_property": ["r²SCAN single point with band energies, 2 runs (9 atoms, 75 k-points): 6 s (bands at 1 k-point) and 13 s (bands at 95 k-points) on 4 vCPUs (AMD EPYC).", "r²SCAN single point with band energies, 4 runs (9 atoms, 75 k-points): from 10 s (bands at 286 k-points) to 14 s (bands at 320 k-points) on 16 vCPUs (AMD EPYC), summing to 47 s.", "BoltzTraP2, band interpolation and Boltzmann transport (9 atoms, 5 bands, 604 irreducible k-points): 9 s on 4 vCPUs (AMD EPYC).", "Together these used 14 vCPU-minutes."]}}